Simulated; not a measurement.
{"formula": "Mg2ZnN2", "space_group": "C2/m", "property": "elastic stiffness", "method": {"name": "r²SCAN, from the stresses under strains of about 1% with the atoms relaxed, at 0 K", "program": "dft", "known_error": "In our tests of r²SCAN on semiconductors and insulators without moments, the bulk modulus was typically 6% from the measured one (167 crystals), and the shear modulus 4%, mostly too high (57)."}, "notes": ["The constants are the independent ones, in Voigt's notation, with x along a and y in the plane of a and b.", "The first three moduli are a polycrystal's, as Hill's means of Reuss's and Voigt's bounds, and they give the sound speeds and the Debye temperature. The hydrostatic bulk modulus is a single crystal's, in the limit of zero pressure. The minimum conductivity is Cahill's estimate of what vibrations alone would carry in the same solid fully disordered, at high temperature, and isn't the crystal's.", "An elastically stable crystal can still have unstable vibrations."], "caution": "The crystal's structure or ground state is in some doubt; see the notes after the results.", "structure": {"cell": {"a": 11.135, "b": 3.872, "c": 7.379, "beta": 123.53}, "sites": [["Mg", "4i", 0.0535, 0, 0.2299], ["Mg", "4i", 0.3368, 0, 0.999], ["Zn", "4i", 0.3595, 0, 0.3826], ["N", "4i", 0.18, 0, 0.0995], ["N", "4i", 0.476, 0, 0.6911]], "relaxed_in": "r²SCAN", "starting_structure": "a calculated one from the Alexandria database"}, "values": {"bulk_modulus_GPa": 101, "shear_modulus_GPa": 45.5, "young_modulus_GPa": 119, "poisson_ratio": 0.3, "elastically_stable": true, "elastic_constants_GPa": {"C11": 146, "C12": 85.4, "C13": 21.0, "C22": 193, "C23": 108, "C33": 206, "C44": 35.6, "C55": 39.3, "C66": 65.2, "C15": 5.0, "C25": -6.5, "C35": 15.0, "C46": -1.0}, "density_g_per_cm3": 3.56, "hydrostatic_bulk_modulus_GPa": 93.6, "bulk_modulus_bounds_GPa": [93.6, 108], "shear_modulus_bounds_GPa": [41.0, 50.1], "universal_anisotropy_index": 1.3, "bulk_over_shear_modulus": 2.22, "young_moduli_along_x_y_z_GPa": [100, 91.1, 128], "linear_compressibilities_along_x_y_z_per_TPa": [6.45, -0.31, 4.54], "longitudinal_sound_speed_km_per_s": 6.74, "transverse_sound_speed_km_per_s": 3.58, "mean_sound_speed_km_per_s": 4.0, "debye_temperature_K": 503, "minimum_lattice_thermal_conductivity_W_per_m_K": 1.4}, "ground_state": {"method": "r²SCAN", "program": "dft", "energy_above_hull_meV_per_atom": 67, "magnetic_order": "none"}, "notes_on_the_results": {"notes": ["The remaining notes are on the crystal's structure and ground state.", "The crystal lies 67 meV per atom above another structure of this formula, one from our own calculations in space group I4/mmm.", "At its size, the gap in r²SCAN is typically 20 to 40% too narrow, by our tests, and can be under half the real one."]}, "run_times": {"this_property": ["r²SCAN relaxation in a fixed cell for the elastic constants, 9 runs (10 atoms, 144 k-points): from 8 s to 14 s (both of those: 4 steps) on 16 vCPUs (AMD EPYC), summing to 90 s."]}}